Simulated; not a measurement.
{"formula": "LaFe2Al3", "space_group": "Cmcm", "property": "Bader charges", "method": {"name": "r²SCAN, with Bader's analysis of the density", "program": "our DFT code", "known_error": "In our tests on over 100 crystals, our DFT code's and VASP's mean charges of an element differed by 0.01 e in the median, and by about 0.3 e at most, in perchlorates, where our DFT code's match a calculation with all the electrons."}, "notes": ["Sites are numbered by element in the order of the structure's list, and are given only where an element's atoms differ by 0.05 e or more.", "A range is over the atoms of one site, which the magnetic order or its distortion makes unlike.", "A Bader charge is not an oxidation state: in a salt it's usually smaller, and in an alloy it also counts how the atoms share the space.", "Our own script averages the atoms' charges, and gives any maximum of the density on a bond between two like atoms of a non-metal or metalloid to those atoms.", "Electrons between the atoms, as in an electride, count as an atom's unless the density has a maximum there.", "The remaining notes are on the crystal's structure and ground state.", "r²SCAN puts the magnetic metals Cr, Fe and Co too low in energy beside many of their compounds, so one that has been made can seem unstable, most of all where that element is among its competing phases.", "r²SCAN can give a metal moments that are too large, or that the real one lacks, and can choose the wrong order."], "caution": "The crystal's structure or ground state is in some doubt; see the notes after the results.", "values": {"mean_charges_e": {"La": 1.33, "Fe": -1.49, "Al": 0.55}, "charges_of_unlike_sites_e": {"Al1": 0.59, "Al2": {"from": 0.49, "to": 0.57}}, "mean_basin_volumes_Å3": {"La": 23.9, "Fe": 20.7, "Al": 14.2}}, "structure": {"cell": {"a": 10.289, "b": 8.266, "c": 5.079}, "sites": [["La", "4c", 0, 0.1695, 0.25], ["Fe", "8e", 0.2939, 0, 0], ["Al", "4c", 0, 0.5612, 0.25], ["Al", "8g", 0.1981, 0.7705, 0.25]], "relaxed_in": "r²SCAN", "starting_structure": "a calculated one from the Alexandria database"}, "ground_state": {"method": "r²SCAN", "program": "our DFT code", "energy_above_hull_meV_per_atom": 51, "magnetic_order": "antiferromagnetic"}, "notes_on_the_results": {"notes": ["The remaining notes are on the crystal's structure and ground state.", "In its magnetic order, a distortion shifts atoms by up to 0.02 Å, which is averaged out in the structure that is given."]}, "run_times": {"this_property": ["Our DFT code, r²SCAN single point with Bader charges (24 atoms, 224 k-points, spin-polarised): 84 s on 16 vCPUs (AMD EPYC)."]}}